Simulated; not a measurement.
{"formula": "GaTaO4", "space_group": "C2/m", "property": "large polarons", "method": {"name": "r²SCAN, by Fröhlich's model and Feynman's solution of it, from the band masses, the Born charges and the vibrations at Γ", "program": "dft", "known_error": "In our tests on six simple semiconductors and halides, the electrons' coupling lay within 20% of the value that follows from measurements in five (listed by Devreese, arXiv:cond-mat/0004497) and was half of it in CuCl (whose measured phonon we took from memory), and holes, edges of d or f bands and compounds of Pb, Bi or Po weren't tested."}, "notes": ["Spin–orbit coupling is left out. Where an edge is made of the levels of Ta, other than s levels, it can change that carrier's mass severalfold, and the other values change with the mass.", "Masses are in electron masses, at the polar phonons' energy from each band edge, and α is the Fröhlich coupling. The model leaves out short-range forces, which can trap a carrier whatever its α.", "Here k is in the reciprocal vectors of the cell that is given.", "The remaining notes are on the crystal's structure and ground state.", "In a wide-gap oxide of Ti, V, Nb, Ta, Mo or W, the gap in r²SCAN is typically 0 to 15% below the measured edge of absorption, by our tests."], "caution": "The crystal's structure or ground state is in some doubt; see the notes after the results.", "values": {"electron_frohlich_coupling": 4.02, "electron_polaron_binding_meV": 339, "electron_polaron_mass_m_e": null, "hole_frohlich_coupling": null, "hole_polaron_binding_meV": null, "hole_polaron_mass_m_e": null, "mean_longitudinal_polar_phonon_meV": 81}, "structure": {"cell": {"a": 12.488, "b": 3.803, "c": 6.599, "beta": 107.87}, "sites": [["Ga", "4i", 0.1964, 0, 0.3129], ["Ta", "4i", 0.1045, 0, 0.7286], ["O", "4i", 0.0548, 0, 0.3678], ["O", "4i", 0.1382, 0, 0.0154], ["O", "4i", 0.2583, 0, 0.6459], ["O", "4i", 0.3632, 0, 0.2989]], "relaxed_in": "r²SCAN", "starting_structure": "a calculated one from the Open Quantum Materials Database"}, "ground_state": {"method": "r²SCAN", "program": "dft", "energy_above_hull_meV_per_atom": 11, "magnetic_order": "none"}, "notes_on_the_results": {"notes": ["ε∞ is 3.95 and ε₀ is 13.2, and 1/ε∞ − 1/ε₀, as a mean over directions, is 0.177. The longitudinal polar modes that screen most lie between 45 and 123 meV.", "Electrons, at the zone-boundary point k = (0, 0, 0.5): the conductivity mass is 1.8, and α uses ⟨√m⟩² = 2.9. Summed over the polar modes, α is 4.02, and with a mean phonon of 79 meV the length √(ħ/2mω) is 4.0 Å. The polaron is bound by 339 meV, and its mass is 11. With the band's anisotropy, the coupling adds to the polaron's mass, to first order, as α = 6.47 would in a round band. By direction and band, the masses run from about 0.64 to 140 or more, so one mass stands for them only roughly. The polaron's mass counts as no value, since at so strong a coupling it rises steeply with any error in α, and the carrier may trap itself. Many carriers would lie further from the edge than the band was followed, so the conductivity mass and the polaron's mass are rough.", "Holes, at a point near k = (0.81, 0.48, −0.29): the conductivity mass is 4.0, and α uses ⟨√m⟩² = 5.6. Summed over the polar modes, α is 5.53, and with a mean phonon of 80 meV the length √(ħ/2mω) is 2.9 Å. The polaron is bound by 489 meV, and its mass is 40. With the band's anisotropy, the coupling adds to the polaron's mass, to first order, as α = 8.05 would in a round band. By direction and band, the masses run from about 1.4 to 42 or more, so one mass stands for them only roughly. The polaron's binding and mass are unsure, since so strongly coupled a carrier may well trap itself and hop, which a large polaron's model doesn't describe. None of these numbers for the holes counts as a value, since in some directions their band turns back short of the energy at which its mass is fitted, so that the fitted masses jump from one direction to the next.", "Each band within 0.12 eV of an edge is calculated out to 0.4 Å⁻¹ from it, and interpolated smoothly between the calculated directions. The conductivity mass is from the carriers' mean squared speed in those bands, by Boltzmann's weights. Their kT is set to two fifths of the phonons' energy, so that a parabolic band's current would be carried at that energy.", "For the coupling and the range of masses, a band is taken as a parabola in each direction, which understates α and the polaron's mass where it flattens further out. Where it doesn't reach the phonons' energy, the parabola is fitted where it comes nearest to that, and is rough. In the coupling, a split-off band counts by its Boltzmann factor at 300 K, or is left out if it's over 0.04 eV away and flat in some direction. A polaron's mass is the conductivity mass times the factor that Feynman's whole solution gives for the ellipsoid that best fits its band.", "The remaining notes are on the crystal's structure and ground state.", "The crystal lies 11 meV per atom above another structure of this formula, one built by analogy with a form of InTaO₄, in space group P2/c."]}, "run_times": {"this_property": ["r²SCAN DFPT Γ-point phonons, permittivity and Born charges with their ground state (12 atoms, 72 k-points, further k-points of its own for the field's response): 40 s on 16 vCPUs (AMD EPYC).", "r²SCAN single point with band energies, 4 runs (12 atoms, 72 k-points): from 12 s (bands at 15 k-points) to 28 s (bands at 105 k-points) on 4 vCPUs (Intel Xeon), summing to 69 s.", "r²SCAN single point with band energies (12 atoms, 72 k-points, bands at 393 k-points): 11 s on 16 vCPUs (Intel Xeon).", "r²SCAN single point with band energies (12 atoms, 72 k-points, bands at 169 k-points): 27 s on 4 vCPUs (Intel Xeon).", "Together these used 20 vCPU-minutes."]}}